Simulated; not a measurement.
{"formula": "La4Au", "space_group": "I4/mmm", "property": "optical response and colour of a metal", "method": {"name": "r²SCAN", "program": "dft", "known_error": "In our tests on 21 metals, its reflectance near 633 nm missed the measured one by 4 percentage points in the median, but by 19 to 28 in copper, TiN and AuAl₂, and in an earlier test by 38 in VN."}, "notes": ["The spectrum is that of independent particles, without local fields or spin–orbit coupling. The free electrons' damping isn't calculated, but taken as 0.1 eV. The transitions between bands are smeared by 0.1 eV, and their lifetimes, which would smooth peaks and dips, are left out.", "A reflectance is a flat surface's at normal incidence, and the colour is that of its mirror reflection in daylight. They and ε are means over polarisations. The film is free-standing and has that mean ε, and the sunlight is AM1.5G. The sphere is far smaller than the wavelength, and a value for a range is a mean over photon energy. The dip is the lowest clear local minimum from 390 to 750 nm, and its place is only rough.", "r²SCAN puts the filled d bands of Au too high, so any transitions from them begin too low, in a true metal by some tenths of an eV. These are the figures of the magnetic order that is given, and can change much with that order. The plasma energy and colour can be far off if the moments are false. r²SCAN misplaces the f levels of La, so the transitions from or to them are unreliable.", "The lowest plasmon is taken as the first energy at which ε₁ rises through zero with an ε₂ under 2, or under 5 if that zero is sharp. The strongest peak of energy loss can lie far higher. Over 8 eV ε₁ often grazes zero, so the plasmon can be many eV wide, and another zero could have counted. Its energy hasn't been tested against measurement.", "The remaining notes are on the crystal's structure and ground state.", "r²SCAN can give a metal moments that are too large, or that the real one lacks, and can choose the wrong order."], "structure": {"cell": {"a": 3.812, "c": 23.338}, "sites": [["La", "4e", 0, 0, 0.1945], ["La", "4e", 0, 0, 0.4217], ["Au", "2a", 0, 0, 0]], "relaxed_in": "r²SCAN", "starting_structure": "a calculated one from the Alexandria database"}, "values": {"unscreened_plasma_energy_of_free_electrons_eV": 3.52, "least_unscreened_plasma_energy_over_polarisations_eV": 2.36, "polarisation_of_plasmon_and_onset": "across c", "lowest_plasmon_eV": 9.51, "interband_onset_eV": null, "reflectance_percent": {"450 nm": 66, "550 nm": 62, "633 nm": 61, "650 nm": 61}, "permittivity_at_633_nm": {"ε1": -6.0, "ε2": 22}, "dip_in_reflectance": {"wavelength_nm": 630, "reflectance_percent": 61}, "interband_ε2": {"0.5 eV": 43, "0.75 eV": 37, "1 eV": 37, "1.25 eV": 41, "1.5 eV": 33, "2 eV": 22, "3 eV": 7.5, "5 eV": 4.5}, "plasmonic_quality_−ε1/ε2_at_633_nm": 0.27, "colour_CIELAB": {"L*": 83, "a*": 0, "b*": -3, "C*": 3}, "sunlight_absorbed_by_an_opaque_piece_percent": 37, "daylight_through_a_10_nm_film_percent": 21, "width_of_hyperbolic_range_eV": 0.0, "absorption_of_a_small_sphere_in_water_um2_per_um3": {"400 to 700 nm": 18, "700 to 1350 nm": 4.2}, "mean_interband_ε2_from_800_to_2500_nm": 37}, "ground_state": {"method": "r²SCAN", "program": "dft", "energy_above_hull_meV_per_atom": 13, "magnetic_order": "ferromagnetic"}, "notes_on_the_results": {"notes": ["The free electrons' plasma energy is 3.52 eV (4.0 across c and 2.4 along c). The plasmon is given for light polarised across c, where the crystal conducts best. That polarisation's ε₁ first rises through zero at 0.72 eV, but with an ε₂ of 39 that is too damped to count as a plasmon. The lowest zero that is sharp, or has little loss, is the plasmon at 9.51 eV.", "For light polarised across c, the ε₂ of the transitions between bands is already over 1 at 0.3 eV, the lowest energy that is looked at, so no onset is given. A clear window, in which it stays under 1 just above the plasmon, is looked for only where the plasmon lies under 5 eV.", "At 633 nm, depending on the polarisation, it reflects 59% across c and 64% along c, a contrast of 5 points.", "The absorption of a small sphere of it in water has no strong, clear peak between 0.5 and 5 eV, but rises to 105 μm² per μm³ by 5 eV. The sphere's plasmon needs ε₁ near −3.5 and a small ε₂.", "From 0.3 eV, the lowest energy that is looked at, to 0.51 eV, ε₁ is negative for one polarisation and positive for another, and that is the widest of several such stretches. But to count as hyperbolic it has to be larger in size than ε₂ in both, and no such range is 0.05 eV wide. Within that stretch it comes nearest at 0.35 eV, where ε is −82 + 71i across c and 12 + 88i along c."]}, "run_times": {"this_property": ["r²SCAN single point with independent-particle optics (5 atoms, 675 k-points, 128 bands, k·p interpolation between the k-points, spin-polarised): 4.2 min on 4 vCPUs (Intel Xeon)."]}}